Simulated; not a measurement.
{"property": "adsorption energy", "adsorbate": "CO", "adsorbate_name": "carbon monoxide", "adsorbate_formula": "CO", "surface": "bare θ-TaN(0001), ending in Ta", "series": ["Adsorption of light diatomic gases on bare θ-TaN(0001), ending in Ta, changing the molecule", "Adsorption of CO on the bare close-packed faces of TiN, TaN and WC, changing the compound"], "definition": "The energy of the slab with one adsorbate, less those of the relaxed clean slab and the free adsorbate, so that a negative one means binding. It has no zero-point, thermal or spin–orbit term.", "method": "Plane-wave PAW DFT, with a dipole correction and Gaussian smearing of 0.2 eV, extrapolated to none. r²SCAN+rVV10 relaxed the slabs at a cutoff of 570 eV with a shifted 2×2 mesh, and their energies are single points with a shifted 3×3 mesh. rev-vdW-DF2, vdW-DF2 and RPBE each relaxed the lowest structure and its references again, with no search of its own (so a looser form may be lower in it) and with the slab scaled to its own lattice, at 510 eV (570 for vdW-DF2). The free adsorbate is in a box, at Γ with 0.01 eV of smearing. The DFT code's cutoffs are the middle of a smooth edge, and its single points have its search for lower electronic states. The slab's runs have no spin.", "slab": "The slab was cut from the bulk crystal, with 7 atomic layers, and Ta outermost on both sides. The lowest 3 are held at the bulk's places. Its cell has 48 Ta and 36 N, and one adsorbate on one side, which is 1.12 per nm².", "search": "The learned potential PET-MAD with D3 and another learned potential proposed poses from 208 starts and 24 further moves. DFT took a few steps in 10 trials, and went on to relax 3. The search was for the whole molecule, and didn't look for its reactions, whose products may lie much lower. Starts were put in contact, so a barrier may lie between the gas and a structure here.", "known_errors": "Against 5 measured energies of small molecules on RuO₂, IrO₂ and TiN, r²SCAN+rVV10 failed our check. It missed them by 0.47 eV on average (41% of their mean), mostly binding too strongly. The other methods' errors in the energies were 31% in rev-vdW-DF2, 17% in vdW-DF2 and 36% in RPBE. Against the RPA on its own structures, on Cu, Ru, Mo and TiN, r²SCAN+rVV10 bound molecules more strongly by 0.42 eV on average (44%, in 38 cases), and atoms and radicals by 0.45 eV (12%, in 17). rev-vdW-DF2 did so by 21% and 13%. In 70 random cases, two searches that were at least as thorough as this one differed by over 0.05 eV in five (by up to 1.2 eV, or about 50%), and in a sixth only one of them found a minimum with the molecule whole. So a lower structure is missed in a few per cent or more. In 25 cases, 1.3 to 2 times the area moved the energy by 0.02 eV on average (1%), and 0.19 at most. On ten metallic faces two more held layers moved CO's and O's energies by 0.06 eV on average (2%), and by 0.13 at most.", "notes": ["θ-TaN has the structure of WC, and isn't the usual hexagonal phase, ε. Barrier films are mostly cubic or amorphous.", "The energies here count from a higher, metastable form."], "adsorption_energy_eV": {"r²SCAN+rVV10": -3.28, "rev-vdW-DF2": -2.78, "vdW-DF2": -2.14, "RPBE": -2.23}, "agreement": "The 4 functionals agree on the sign. They span 1.14 eV, or 35% of r²SCAN+rVV10's value.", "log10_of_the_desorption_rate_per_s": {"about": "Only an estimate, which takes the binding energy for the barrier. Its prefactor of 1e15 per second is assumed, and could be off by two or three powers of ten. Each 0.1 eV of error in the energy is about another, and r²SCAN+rVV10 mostly binds too strongly, so the true rate is probably higher, and may lie outside the range. A reaction may come first.", "150 °C": {"r²SCAN+rVV10": -24, "range_over_the_functionals": [-24, -10]}, "300 °C": {"r²SCAN+rVV10": -14, "range_over_the_functionals": [-14, -4]}}, "in_r²SCAN+rVV10": {"geometry": {"about": "A bond here is a distance within 0.4 Å of the sum of two covalent radii, or 0.3 Å with H.", "binding": "Its C is bonded to 3 Ta of the surface; its O is bonded to 3 Ta of the surface.", "bonds_to_the_surface": {"adsorbate C to surface Ta (which had 3 N among its neighbours)": {"ang": [2.01, 2.22, 2.22], "bond_index_ICOBI": [1.06, 0.46, 0.46]}, "adsorbate O to surface Ta (which had 3 N among its neighbours)": {"ang": [2.2, 2.2, 2.62], "bond_index_ICOBI": [0.37, 0.37, 0.15]}}, "height_of_its_lowest_C_over_the_outermost_Ta_ang": 1.27, "its_most_changed_bonds_free_and_adsorbed_ang": {"C–O": [[1.126, 1.363]]}, "largest_move_in_the_slab_but_for_H_ang": {"Ta": 0.09}, "shortest_distance_to_its_periodic_images_ang": 8.81}, "parts_of_the_energy_eV": {"straining_the_slab": 0.19, "straining_the_adsorbate": 2.03, "joining_the_two_in_those_shapes": -5.5}, "rVV10's_term_within_the_whole_eV": -0.21, "bader_charges_e": {"net_on_the_adsorbate's_atoms": -1.7, "at_its_closest_bonds_before_and_after": {"adsorbate C": [1.21, -0.51], "adsorbate O": [-1.21, -1.2], "surface Ta (which had 3 N among its neighbours)": [0.79, 1.19]}}, "dipole_of_the_free_adsorbate_debye": 0.18, "work_function_clean_and_covered_eV": [5.23, 5.08], "d_band_centre_of_the_clean_site_from_the_fermi_level_eV": {"Ta": 1.42}, "vibrations": {"about": "Harmonic and unscaled. The slab is fixed. Modes against the surface are rough, and those under 100 cm⁻¹ aren't listed.", "free_per_cm": [2196], "adsorbed_per_cm": [1115, 555, 509, 463, 311, 226], "change_of_zero_point_energy_on_adsorption_eV": 0.06}, "structure": {"about": "In Å, from the slab's nearest atom, with z along the outward normal.", "cell_ang": [[10.15, 0.0, 0.0], [-5.075, 8.79, 0.0], [0.0, 0.0, 26.0]], "adsorbate": ["C -0.80 1.39 1.22", "O -1.47 2.55 1.47"], "nearest_atoms_of_the_slab": ["Ta 0.00 0.00 0.00", "Ta 0.06 2.99 -0.05", "Ta -2.62 1.44 -0.05", "Ta -2.55 4.41 -0.04", "N -1.69 2.94 -1.49", "N -1.70 0.00 -1.51", "N 0.85 1.47 -1.51", "Ta 2.58 1.47 -0.06", "Ta -2.57 -1.50 -0.06", "Ta -5.09 2.94 -0.06"]}}, "as_the_other_functionals_relaxed_it": {"rev-vdW-DF2": {"lattice_longer_by_percent": 0.3, "binding": "Its C is bonded to 3 Ta of the surface; its O is bonded to 2 Ta of the surface.", "bond_from_its_C_to_Ta_ang": 2.01}, "vdW-DF2": {"lattice_longer_by_percent": 2.7, "binding": "Its C is bonded to 3 Ta of the surface; its O is bonded to 2 Ta of the surface.", "bond_from_its_C_to_Ta_ang": 2.03}, "RPBE": {"lattice_longer_by_percent": 1.2, "binding": "Its C is bonded to 3 Ta of the surface; its O is bonded to 2 Ta of the surface.", "bond_from_its_C_to_Ta_ang": 2.01}}, "orbital_levels_from_the_vacuum_eV": {"about": "An empty level within 1.2 eV of the vacuum is left out.", "r²SCAN+rVV10": {"free_adsorbate": {"highest_filled": -9.43, "lowest_empty": -1.61}}}, "runs_below": "They are those on the slab with its adsorbate, and any that ran out of memory. The references' had like inputs, and are left out with their warnings. The first steps were stopped after six on purpose, which the DFT code can call a failure.", "run_times": ["relaxations with a learned potential, and not DFT (86 atoms): 18 s on one shared H100.", "search for poses with the learned potential PET-MAD-S 1.6.0 and D3 (86 atoms): 340 s on 16 vCPUs (Intel Xeon).", "r²SCAN+rVV10 first steps from several poses in the DFT code, 3 runs (86 atoms): 492 to 710 s each on 8 vCPUs (AMD EPYC).", "r²SCAN+rVV10 relaxation, 2 runs (86 atoms): 283 to 445 s each on 8 vCPUs (AMD EPYC).", "r²SCAN+rVV10 forces at displaced structures, for vibrations, in the DFT code (86 atoms): 979 s on 8 vCPUs (AMD EPYC).", "run in the DFT code that needed more memory, 2 runs: 405 to 555 s each on 8 vCPUs (AMD EPYC).", "r²SCAN+rVV10 single point (86 atoms): 493 s on 16 vCPUs (Intel Xeon).", "rev-vdW-DF2 relaxation (86 atoms): 214 s on 8 vCPUs (AMD EPYC).", "rev-vdW-DF2 single point (86 atoms): 102 s on 8 vCPUs (AMD EPYC).", "vdW-DF2 relaxation (86 atoms): 175 s on 8 vCPUs (AMD EPYC).", "vdW-DF2 single point (86 atoms): 130 s on 8 vCPUs (AMD EPYC).", "RPBE relaxation (86 atoms): 131 s on 8 vCPUs (AMD EPYC).", "RPBE single point (86 atoms): 125 s on 8 vCPUs (AMD EPYC)."]}